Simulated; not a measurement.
{"formula": "YCu2ScTe4", "space_group": "P2/m", "property": "band gap", "method": {"name": "HSE06, without phonons or spin–orbit coupling, but for the values that name the coupling", "program": "dft", "known_error": "In our tests on 80 compounds of Cu or Ag, HSE06 missed the measured gap by 0.35 eV on average, and was usually too narrow."}, "notes": ["The change that spin–orbit coupling makes to the gap is from HSE06 made self-consistent with it.", "Coordinates of k are in the reciprocal axes of the conventional cell."], "values": {"band_gap_eV": 0.73, "gap_type": "indirect", "valence_top_at": "Γ", "conduction_bottom_at": "zone-boundary point k = (0.5, 0.5, −0.5)", "least_direct_gap_eV": 1.15, "least_direct_gap_at": "Γ", "band_gap_with_spin_orbit_eV": 0.49, "least_direct_gap_with_spin_orbit_eV": 0.91}, "structure": {"cell": {"a": 6.823, "b": 4.247, "c": 7.403, "beta": 92.5}, "sites": [["Y", "1a", 0, 0, 0], ["Cu", "2m", 0.3754, 0, 0.3522], ["Sc", "1f", 0, 0.5, 0.5], ["Te", "2m", 0.245, 0, 0.6725], ["Te", "2n", 0.2621, 0.5, 0.1811]], "relaxed_in": "r²SCAN+rVV10", "starting_structure": "a calculated one, made by putting other elements into a structure from the Materials Project or the Crystallography Open Database and relaxing it with the learned potential PET-OMat"}, "ground_state": {"method": "r²SCAN+rVV10", "program": "dft", "energy_above_hull_meV_per_atom": 29, "band_gap_eV": 0.31, "band_gap_with_spin_orbit_eV": 0.11, "magnetic_order": "none"}, "run_times": {"this_property": ["HSE06 single point (8 atoms, 64 k-points): 15 s on 16 vCPUs (AMD EPYC).", "HSE06 single point (8 atoms, 64 k-points): 42 s on 16 vCPUs (AMD EPYC).", "HSE06 single point with band energies (8 atoms, 18 k-points, bands at 1 k-point): 8 s on 16 vCPUs (AMD EPYC).", "HSE06+SOC single point with band energies (8 atoms, 18 k-points, bands at 1 k-point): 72 s on 16 vCPUs (Intel Xeon 6975P-C).", "Together these used 37 vCPU-minutes."]}}